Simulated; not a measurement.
{"formula": "CrMoO4", "space_group": "C2/c", "property": "a calculation that gave no result", "of": {"calculation": "magnetocrystalline anisotropy", "settings": {"functional": "r2SCAN", "self-consistent": false}}, "method": {"name": "magnetocrystalline anisotropy, for the crystal as relaxed in r²SCAN+U (U = 1 eV on Cr and 2.7 eV on Mo)", "program": "dft"}, "notes": ["The remaining notes are on the crystal's structure and ground state.", "In our tests on oxides, the gap in r²SCAN with a U missed measured ones by 0.5 eV on average, and was about as often too wide as too narrow.", "r²SCAN+U can choose the wrong magnetic order, or give one to a crystal that really has none."], "structure": {"cell": {"a": 10.797, "b": 6.127, "c": 4.75, "beta": 113.35}, "sites": [["Cr", "4c", 0.25, 0.25, 0], ["Mo", "4e", 0, 0.1855, 0.25], ["O", "8f", 0.1048, 0.0956, 0.6562], ["O", "8f", 0.1206, 0.3511, 0.1868]], "relaxed_in": "r²SCAN+U (U = 1 eV on Cr and 2.7 eV on Mo)", "starting_structure": "a calculated one from the Open Quantum Materials Database"}, "ground_state": {"method": "r²SCAN+U", "program": "dft", "energy_above_hull_meV_per_atom": 211, "magnetic_order": "ferromagnetic"}, "notes_on_the_results": {"notes": ["The anisotropy is not settled, since second variation comes out unstable, and self-consistent runs alone aren't made for an order of so low a symmetry. The finest k-mesh has 135 points, with a smearing of 0.05 eV. An unstable response may be the method's fault, or the calculated collinear order may be no minimum.", "The remaining notes are on the crystal's structure and ground state.", "The crystal lies 211 meV per atom above another structure of this formula, one from the Materials Project in space group Cmmm."]}, "run_times": {"this_calculation": ["r²SCAN single point with force-theorem magnetic anisotropy, stopped by an error, 3 runs (12 atoms, 135 k-points, spin-polarised): 20 to 36 s each on 16 vCPUs (Intel Xeon), summing to 84 s.", "r²SCAN single point (12 atoms, 135 k-points, spin-polarised): 44 s on 4 vCPUs (Intel Xeon).", "pymatgen, Ewald sums of magnetic dipoles: 1 s on 4 vCPUs (Intel Xeon).", "Together these used 25 vCPU-minutes."]}}